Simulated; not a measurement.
{"formula": "PtSnO4", "space_group": "I4_1md", "property": "piezoelectric response", "method": {"name": "r²SCAN, from the Berry phases and stresses of strained cells, the Born charges and the vibrations at Γ, at 0 K", "program": "dft", "known_error": "In our tests of r²SCAN on three crystals like wurtzite, d₃₃ was 2 to 20% from the measured one, and a soft crystal's coefficients, or those whose electrons' and atoms' parts largely cancel, can be much further off."}, "notes": ["The coefficients are the independent ones of one domain, in Voigt's notation, with x along a and y in the plane of a and b. e is for a held strain, and d for a free crystal. Both change sign in the inverted crystal.", "The values leave out spin–orbit coupling.", "The remaining notes are on the crystal's structure and ground state.", "In our tests on compounds of Rh, Ir, Pd, Pt or Au with oxygen or a halogen, the gap in r²SCAN was typically 30 to 50% narrower than HSE06's, which may itself be too wide."], "caution": "Some of these results are doubtful; see the notes after them.", "structure": {"cell": {"a": 6.564, "c": 6.4}, "sites": [["Pt", "4a", 0, 0, 0], ["Sn", "4a", 0, 0, 0.4945], ["O", "8b", 0, 0.3073, 0.0001], ["O", "8b", 0, 0.309, 0.4929]], "relaxed_in": "r²SCAN", "starting_structure": "a calculated one, made by putting other elements into a structure from the Materials Project or the Crystallography Open Database and relaxing it with the learned potential PET-OMat"}, "values": {"largest_longitudinal_e_C_per_m2": 0.12, "largest_longitudinal_d_pC_per_N": 0.5, "largest_shear_d_pC_per_N": 0.6, "size_of_hydrostatic_d_pC_per_N": 0.2, "largest_longitudinal_g_mV_m_per_N": 5.1, "largest_thickness_coupling_k2_percent": 0.0, "largest_shear_thickness_coupling_k2_percent": 0.0, "largest_clamped_film_e31f_C_per_m2": 0.12, "largest_harvesting_figure_GPa": 0.16, "e_C_per_m2": {"e15": -0.06, "e31": 0.08, "e33": -0.12}, "d_pC_per_N": {"d15": -0.6, "d31": 0.3, "d33": -0.5}, "elastic_constants_GPa": {"C11": 456, "C12": 28.8, "C13": 170, "C33": 498, "C44": 102, "C66": 20.6}}, "ground_state": {"method": "r²SCAN", "program": "dft", "energy_above_hull_meV_per_atom": 18, "magnetic_order": "none"}, "notes_on_the_results": {"notes": ["The longitudinal e is largest in size along c, at −0.12 C/m². Of that, −0.09 comes from the electrons with the atoms held, and −0.03 from the atoms' shifts.", "A plate's most nearly longitudinal thickness vibration has a coupling k² of under 0.1%, however the plate is cut. A shear thickness vibration's k² is under 0.1% in any cut.", "In a film that its substrate holds in the plane, the transverse coefficient e₃₁,f, which is the charge on its faces for a stretch in the plane, is up to 0.12 C/m² in size, with the film's normal along c. With that normal, e₃₁,f is +0.12 C/m² for any stretch in the plane. Of the +0.12, +0.13 comes from the electrons with the atoms held, and −0.01 from the atoms' shifts. The harvesting figure e₃₁,f²/ε is up to 0.16 GPa, with the normal along c, where the film's relative permittivity is 10.4.", "In size, the largest longitudinal d is 0.5 pC/N, along c. The largest voltage coefficient g of a plate with electrodes on its faces, which is d over the free crystal's permittivity, both along its normal, is 5.1 mV m/N, along c. The largest shear coefficient of any cut is 0.6 pC/N in size, with the field along any direction 63° from c, and the shear in a plane that contains the field. The hydrostatic coefficient, which is the polarisation that an equal pressure on all sides gives, is 0.2 pC/N in size. For a field along the polar axis, in whichever sense gives the larger result, the least of the three principal strain coefficients is −0.3 pC/N. That is no further from zero than its error of 0.8 pC/N, so its sign isn't settled."]}, "run_times": {"this_property": ["r²SCAN DFPT Γ-point phonons, permittivity and Born charges with their ground state (12 atoms, 192 k-points, further k-points of its own for the field's response): 52 s on 16 vCPUs (AMD EPYC).", "r²SCAN single point with Berry-phase polarisation, 5 runs (12 atoms, 6×6×6 k-mesh): 15 to 36 s each on 4 vCPUs, summing to 1.8 min.", "Together these used 21 vCPU-minutes."]}}